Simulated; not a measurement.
{"formula": "C4H10N2", "space_group": "P2_1/c", "property": "spin–orbit splittings at the band edges", "method": {"name": "r²SCAN with spin–orbit coupling", "program": "dft", "known_error": "In our tests on 11 semiconductors with no atom heavier than tellurium, r²SCAN's split-off energies were typically 5% under the measured ones (in Carrier and Wei, arXiv:cond-mat/0403409), while its gaps are usually too narrow, and its spin splittings have had only one test against measurement (Sakano et al., arXiv:1205.3005)."}, "notes": ["The bands, and so the gap, were made self-consistent with spin–orbit coupling, with no atom moved.", "The crystal has an inversion, which with time reversal keeps every level twofold, so no band's spins are split.", "Coordinates of k are in the reciprocal axes of the conventional cell.", "The remaining notes are on the crystal's structure and ground state.", "In a crystal of molecules, the gap in r²SCAN+rVV10 was typically 35 to 45% narrower than by G₀W₀ in our tests."], "values": {"r²SCAN_gap_without_the_coupling_eV": 5.15, "r²SCAN_gap_with_the_coupling_eV": 5.15, "valence_top_at": "near k = (0, 0.33, 0)", "conduction_bottom_at": "near k = (0.19, 0.21, −0.1)", "valence_spin_splitting_meV": 0, "valence_spin_splitting_coefficient_α_eV_Å": 0, "conduction_spin_splitting_meV": 0, "conduction_spin_splitting_coefficient_α_eV_Å": 0}, "structure": {"cell": {"a": 5.944, "b": 5.096, "c": 8.411, "beta": 112.63}, "sites": [["C", "4e", 0.1994, 0.1643, 0.0133], ["C", "4e", 0.2322, 0.5873, 0.6167], ["H", "4e", 0.0291, 0.6941, 0.2198], ["H", "4e", 0.1778, 0.1718, 0.592], ["H", "4e", 0.2724, 0.7486, 0.5438], ["H", "4e", 0.3607, 0.2029, 0.9843], ["H", "4e", 0.387, 0.9314, 0.2401], ["N", "4e", 0.0116, 0.638, 0.6487]], "relaxed_in": "r²SCAN+rVV10", "starting_structure": "a measured one from the Crystallography Open Database"}, "ground_state": {"method": "r²SCAN+rVV10", "program": "dft", "energy_above_hull_meV_per_atom": 122, "magnetic_order": "none"}, "notes_on_the_results": {"notes": ["Without the coupling, neither edge is a threefold level that lies clear of the other bands, so no split-off energy is given.", "The remaining notes are on the crystal's structure and ground state.", "Its volume ends 8% smaller than in the measured structure from which it began. The calculation leaves out thermal and zero-point expansion."]}, "run_times": {"this_property": ["r²SCAN single point (32 atoms, 36 k-points): 7 s on 4 vCPUs (AMD EPYC).", "r²SCAN single point (32 atoms, 160 k-points): 8 s on 16 vCPUs (AMD EPYC).", "r²SCAN single point with band energies, 3 runs (32 atoms, 36 k-points): from 3 s (bands at 24 k-points) to 7 s (bands at 107 k-points) on 16 vCPUs (AMD EPYC), summing to 14 s.", "r²SCAN single point with band energies (32 atoms, 36 k-points, bands at 15 k-points): 8 s on 4 vCPUs (AMD EPYC).", "r²SCAN+SOC single point with band energies (32 atoms, 36 k-points, with a search for the band edges over many further k-points): 8 s on 16 vCPUs (AMD EPYC).", "Together these used 9.0 vCPU-minutes."]}}